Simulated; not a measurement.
{"formula": "Ti2O3", "space_group": "R-3c", "property": "the elastic constants, and the bulk, shear and Young's moduli", "method": {"name": "small strains, starting from the crystal as relaxed in BLYP", "program": "our DFT code", "run_in": "BLYP", "as_run": ["Our DFT code strained the relaxed crystal, in BLYP."], "in_general": "The cell is strained slightly along each independent direction, its atoms are relaxed, and the elastic constants are read from the stresses, in the ground state's own method and magnetic order. The moduli are Hill's means for a dense polycrystal at 0 K. They say how a perfect crystal gives at first, and nothing of when it yields or breaks. Our DFT code, VASP or ABINIT gives the forces and stresses, and our own scripts fit the constants to them. Outside our DFT code they also relax the atoms, and they correct VASP's stress for its cutoff."}, "notes": ["Our DFT code strained the relaxed crystal, in BLYP."], "values": {"bulk_modulus_in_GPa": 201, "shear_modulus_in_GPa": 86, "Young's_modulus_in_GPa": 225}, "structure": {"cell": {"a": 5.156, "c": 14.098}, "sites": [["Ti", "12c", 0, 0, 0.1545], ["O", "18e", 0.3125, 0, 0.25]], "relaxed_in": "BLYP", "starting_structure": "a measured one from the Crystallography Open Database"}, "notes_on_the_results": {"notes": ["Elastic constants in GPa (atoms relaxed under strains of about 2%, x along a and y in the plane of a and b): C₁₁ = 319, C₁₂ = 142, C₁₃ = 149, C₃₃ = 290, C₄₄ = 89.7, C₁₄ = −3.3.", "A polycrystal, by Hill's mean: bulk modulus 201 GPa, shear modulus 85.8 GPa, Young's modulus 225 GPa, Poisson's ratio 0.31."]}, "run_times": {"this_calculation": ["Our DFT code, BLYP relaxation in a fixed cell for the elastic constants, 4 runs (10 atoms, 13×13×13 k-mesh): from 51 s (5 steps) to 84 s (7 steps) on 16 vCPUs (AMD EPYC), summing to 4.5 min."]}}